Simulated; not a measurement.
{"material": "amorphous SiO₂/largely crystalline HfO₂ with an oxide layer of 50% Li and 50% Sr", "family": "dipole layers between amorphous silica and largely crystalline hafnia", "design": {"dopant": "Sr", "codopant": "Li", "share": 50}, "added_cations_1e14_per_cm2": {"Li": 3.63, "Sr": 3.63}, "method": "Learned potentials made this structure. NEP89 quenched the two films, and PET-MAD relaxed them, and then, with every mass set to 25 u, melted the middle of the stack at 5000 K, held it at 3200 K for 4.5 ps, cooled it to 1400 K in 9 ps and then to 100 K, and relaxed it. r²SCAN at 500 eV (PAW, Γ point, dipole correction) then relaxed it for up to 12 steps, towards 0.12 eV/Å. Atoms tagged 0 stayed where the potentials put them, and those tagged 2 moved as one body. The undoped stacks' and crystalline oxides' values were calculated beforehand in the DFT code, with the same PAW files. A threshold shift is the vacuum step of a blank, which is the same stack with a layer of HfO₂, less this stack's.", "check_against_measurements": "This method missed its check: for six elements, differences between mean shifts were 0.32 V off, where 0.25 was allowed and predicting no change gives 0.44. That supports a large change's direction, and not its size. The other quantities are unchecked. No measured shift was compared for Li. Measured with Sr alone, in other stacks: the most negative of five caps of unknown dose (Kirsch et al., Applied Physics Letters, 2008), whose shifts were 0.25 to 0.6 V in size (Sivasubramani et al., VLSI Symposium 2007).", "limits": "There is no silicon channel, gate metal or fixed charge, and the layer was put at the interface by hand. The potentials have no explicit long-range electrostatics. PET-MAD's energies favour large dipoles more than r²SCAN's do, so it probably exaggerates differences between layers. The slab's free faces can set its gap. The melt's height is fixed by an assumed volume for each oxide, which the added thickness mostly repeats.", "note": "This is one small glass. Its step scatters from glass to glass by 0.6 to 1.2 V, depending on the layer, so only the mean of many is a prediction. A state's shares are as the DFT code divides it among the atoms, and another division would give other shares.", "zero_of_the_shifts": "The blank only adds HfO₂ to HfO₂, which should shift nothing, yet its vacuum step lies 0.26 ± 0.05 V from that of the stack with no layer, for an unknown cause. So the zero of these shifts is unsure by about that much, and those from the blank were mostly more negative than the measured ones.", "threshold_shift_of_all_cells_V": {"mean": -0.884, "standard_error": 0.082, "cells": 128, "mean_from_the_stack_with_no_layer": -0.619}, "r2SCAN": {"vacuum_step_hafnia_less_silica_eV": 1.787, "slab_gap_eV": 2.492, "highest_filled_state_shares": {"O": 0.92, "Si": 0.0, "Hf": 0.03, "Li": 0.02, "Sr": 0.03}, "lowest_empty_state_shares": {"O": 0.69, "Si": 0.28, "Hf": 0.0, "Li": 0.02, "Sr": 0.0}, "threshold_shift_V": -2.794, "largest_force_left_eV_per_angstrom": 0.047, "dopants": {"Li": {"effective_coordination_number": 3.28, "oxygen_bond_angstrom": 1.969, "share_of_its_oxygens_on_Si": 0.71, "share_of_its_oxygens_on_Hf": 0.36}, "Sr": {"effective_coordination_number": 5.17, "oxygen_bond_angstrom": 2.51, "share_of_its_oxygens_on_Si": 0.4, "share_of_its_oxygens_on_Hf": 0.7}}, "Si_O_Si_bridges": 43, "oxygens_on_one_Si": 10, "O_O_bonds": 0}, "structure_from_the_learned_potentials": {"cell_angstrom": [10.5, 10.5, 28.0], "elements": "O Si O Si O O O O O O Si O Si O O O O Si O Si O O O Si O O Si O O O O Si Si Si O O Si O Si O O O O O O O Si Si Si O Si O Si Si O Si O O O O Si O Si Si O O O O O O Si O O Hf O O Hf Hf Hf Hf O Hf O O Hf O Hf Hf Hf Hf O Hf O O O Hf O O Hf Hf O O O O O O O O O O O Hf Hf O O O O O Hf O Hf Hf O Hf Hf O O O Hf O O O O O O O Hf O O O O O O O Li O O O Li Li Li Sr Sr Sr O O O Sr", "tags": "01110011101001001010010001100110000011100011000111010000011110111111101121121222211212222111122112211222212212121121222121121112222112111112121111111111111111", "positions_angstrom": [[3.092, 1.121, 7.463], [0.387, 8.392, 14.653], [5.355, 5.679, 9.71], [5.743, 8.928, 10.565], [2.183, 6.984, 5.672], [3.866, 6.94, 7.713], [1.664, 2.392, 9.169], [0.021, 7.293, 10.337], [4.134, 1.16, 10.287], [9.058, 6.115, 8.381], [3.248, 10.292, 10.66], [5.565, 9.463, 7.305], [1.804, 0.98, 8.429], [0.501, 4.727, 9.544], [3.583, 2.873, 5.649], [0.832, 9.074, 6.311], [8.945, 1.293, 10.208], [8.568, 6.41, 6.871], [2.026, 10.276, 9.505], [7.041, 9.083, 7.867], [3.903, 4.361, 7.946], [0.373, 7.189, 13.52], [1.005, 6.893, 7.984], [4.42, 4.039, 6.432], [9.868, 6.897, 5.982], [5.949, 7.623, 11.476], [5.693, 1.312, 10.821], [9.535, 0.22, 5.303], [8.294, 2.97, 7.932], [0.253, 2.815, 11.43], [4.205, 9.046, 10.079], [8.001, 0.454, 5.835], [0.483, 0.132, 6.037], [3.167, 1.306, 5.858], [6.786, 10.088, 5.097], [8.024, 4.979, 6.248], [2.89, 5.262, 11.482], [7.044, 5.381, 11.972], [7.92, 5.449, 13.421], [7.524, 7.674, 7.113], [7.779, 2.079, 5.657], [0.487, 0.898, 7.484], [6.923, 8.826, 9.439], [4.355, 5.542, 12.1], [7.997, 10.326, 7.364], [5.934, 3.531, 6.639], [3.774, 6.914, 6.068], [7.984, 2.393, 9.413], [1.163, 3.457, 10.284], [2.841, 10.158, 12.144], [7.532, 3.424, 6.58], [4.55, 2.446, 14.492], [3.947, 5.738, 8.819], [5.308, 9.598, 5.708], [4.627, 8.132, 5.357], [0.841, 7.464, 6.46], [4.285, 0.281, 5.291], [6.455, 1.806, 9.452], [6.125, 10.305, 11.342], [8.59, 2.068, 12.899], [9.152, 2.432, 11.476], [4.343, 5.45, 5.604], [10.477, 6.241, 9.159], [5.726, 6.003, 11.312], [8.313, 3.534, 10.541], [1.668, 5.355, 12.487], [2.695, 3.765, 10.846], [2.859, 6.114, 10.015], [7.14, 4.393, 14.388], [1.712, 0.873, 5.226], [0.505, 5.571, 13.663], [5.868, 2.348, 11.972], [3.751, 3.165, 20.896], [6.468, 8.457, 17.772], [2.463, 4.916, 19.202], [8.952, 8.411, 22.85], [1.343, 8.561, 17.267], [10.249, 3.16, 22.479], [2.337, 8.412, 21.378], [5.001, 3.16, 22.48], [6.472, 10.16, 21.088], [6.855, 1.302, 17.278], [7.967, 9.987, 17.227], [9.001, 6.66, 20.893], [9.318, 10.177, 18.741], [8.951, 1.413, 22.85], [10.248, 6.66, 22.478], [10.25, 10.159, 22.479], [7.586, 1.41, 21.375], [1.384, 4.858, 17.144], [2.546, 8.481, 19.17], [3.925, 3.384, 18.807], [7.053, 1.274, 15.228], [9.001, 10.159, 20.893], [3.703, 8.413, 22.854], [6.358, 2.561, 13.921], [0.158, 10.351, 17.124], [3.702, 4.917, 22.855], [2.336, 4.914, 21.379], [3.887, 6.707, 18.678], [8.118, 2.915, 17.109], [0.893, 4.911, 22.901], [3.702, 1.414, 22.853], [8.952, 4.912, 22.851], [1.224, 6.662, 21.09], [9.96, 9.513, 13.963], [9.002, 3.161, 20.892], [6.145, 8.41, 22.899], [10.313, 5.227, 18.333], [6.474, 3.16, 21.09], [1.612, 1.555, 15.443], [5.0, 10.16, 22.48], [1.447, 1.446, 17.43], [7.816, 8.437, 19.325], [6.144, 1.41, 22.901], [7.832, 6.946, 17.208], [1.223, 3.161, 21.091], [1.223, 10.162, 21.09], [7.587, 4.91, 21.375], [0.248, 3.099, 17.218], [2.336, 1.412, 21.379], [9.031, 6.682, 18.788], [10.414, 1.427, 19.032], [7.586, 8.411, 21.375], [3.888, 10.05, 18.811], [2.809, 3.397, 17.103], [7.829, 1.335, 19.189], [3.751, 10.162, 20.895], [5.0, 6.66, 22.479], [6.472, 6.66, 21.088], [3.752, 6.663, 20.895], [5.397, 2.528, 17.812], [7.953, 6.966, 13.89], [0.894, 8.411, 22.903], [7.958, 4.888, 19.248], [2.861, 1.438, 19.15], [9.275, 3.186, 18.683], [5.14, 7.088, 17.099], [10.315, 7.737, 16.038], [0.894, 1.41, 22.903], [5.084, 8.386, 19.251], [6.144, 4.909, 22.901], [2.711, 10.159, 17.21], [2.312, 6.7, 17.258], [8.539, 7.513, 15.597], [1.853, 8.803, 15.158], [9.525, 4.994, 13.175], [5.419, 10.251, 17.494], [3.671, 2.782, 9.388], [1.718, 8.025, 9.688], [2.908, 2.978, 15.225], [9.642, 1.193, 15.01], [6.526, 4.881, 16.991], [9.052, 8.275, 12.113], [1.025, 4.996, 15.067], [5.006, 5.045, 18.836], [10.337, 8.315, 18.715], [3.264, 0.145, 14.546]]}, "structure_after_r2SCAN": {"cell_angstrom": [10.5, 10.5, 28.0], "elements": "O Si O Si O O O O O O Si O Si O O O O Si O Si O O O Si O O Si O O O O Si Si Si O O Si O Si O O O O O O O Si Si Si O Si O Si Si O Si O O O O Si O Si Si O O O O O O Si O O Hf O O Hf Hf Hf Hf O Hf O O Hf O Hf Hf Hf Hf O Hf O O O Hf O O Hf Hf O O O O O O O O O O O Hf Hf O O O O O Hf O Hf Hf O Hf Hf O O O Hf O O O O O O O Hf O O O O O O O Li O O O Li Li Li Sr Sr Sr O O O Sr", "tags": "01110011101001001010010001100110000011100011000111010000011110111111101121121222211212222111122112211222212212121121222121121112222112111112121111111111111111", "positions_angstrom": [[3.092, 1.121, 7.463], [0.371, 8.855, 14.426], [5.37, 5.716, 9.657], [5.71, 9.014, 10.55], [2.183, 6.984, 5.672], [3.866, 6.94, 7.713], [1.665, 2.405, 9.17], [0.014, 7.352, 10.296], [4.116, 1.22, 10.21], [9.058, 6.115, 8.381], [3.237, 10.369, 10.644], [5.565, 9.463, 7.305], [1.804, 0.98, 8.429], [0.526, 4.758, 9.499], [3.583, 2.873, 5.649], [0.832, 9.074, 6.311], [8.893, 1.389, 10.28], [8.568, 6.41, 6.871], [1.994, 10.29, 9.505], [7.041, 9.083, 7.867], [3.903, 4.361, 7.946], [0.44, 7.615, 13.308], [1.005, 6.893, 7.984], [4.42, 4.039, 6.432], [9.868, 6.897, 5.982], [5.83, 7.704, 11.441], [5.66, 1.399, 10.78], [9.535, 0.22, 5.303], [8.294, 2.97, 7.932], [0.23, 2.913, 11.418], [4.185, 9.137, 10.029], [8.001, 0.454, 5.835], [0.483, 0.132, 6.037], [3.167, 1.306, 5.858], [6.786, 10.088, 5.097], [8.024, 4.979, 6.248], [2.902, 5.332, 11.471], [7.105, 5.549, 11.836], [7.955, 5.821, 13.29], [7.524, 7.674, 7.113], [7.779, 2.079, 5.657], [0.487, 0.898, 7.484], [6.921, 8.867, 9.441], [4.388, 5.565, 12.049], [7.997, 10.326, 7.364], [5.934, 3.531, 6.639], [3.774, 6.914, 6.068], [7.958, 2.454, 9.422], [1.165, 3.5, 10.272], [2.848, 10.296, 12.13], [7.532, 3.424, 6.58], [4.39, 3.113, 14.279], [3.947, 5.738, 8.819], [5.308, 9.598, 5.708], [4.627, 8.132, 5.357], [0.841, 7.464, 6.46], [4.285, 0.281, 5.291], [6.438, 1.866, 9.406], [6.107, 10.4, 11.297], [8.477, 2.447, 12.873], [9.115, 2.628, 11.466], [4.343, 5.45, 5.604], [10.474, 6.264, 9.158], [5.726, 6.088, 11.253], [8.314, 3.672, 10.441], [1.651, 5.6, 12.377], [2.678, 3.822, 10.861], [2.872, 6.147, 9.986], [7.121, 4.863, 14.292], [1.712, 0.873, 5.226], [0.519, 6.0, 13.54], [5.783, 2.499, 11.869], [3.627, 3.83, 20.676], [6.36, 9.121, 17.54], [2.341, 5.554, 18.972], [8.827, 9.076, 22.631], [1.243, 9.182, 17.078], [10.124, 3.825, 22.259], [2.213, 9.078, 21.158], [4.876, 3.826, 22.26], [6.348, 10.826, 20.868], [6.736, 1.955, 17.125], [7.886, 10.651, 16.993], [8.876, 7.325, 20.673], [9.206, 10.805, 18.545], [8.827, 2.078, 22.63], [10.124, 7.325, 22.258], [10.125, 10.824, 22.26], [7.461, 2.076, 21.155], [1.303, 5.488, 17.047], [2.429, 9.142, 18.942], [3.812, 4.021, 18.603], [6.823, 1.794, 15.061], [8.876, 10.824, 20.673], [3.578, 9.078, 22.634], [6.211, 3.081, 13.782], [0.063, 10.955, 16.94], [3.578, 5.582, 22.635], [2.212, 5.579, 21.159], [3.793, 7.373, 18.455], [8.013, 3.536, 16.886], [0.768, 5.576, 22.681], [3.578, 2.079, 22.633], [8.828, 5.577, 22.632], [1.099, 7.328, 20.87], [9.914, 9.925, 13.685], [8.878, 3.826, 20.672], [6.021, 9.075, 22.679], [10.188, 5.87, 18.167], [6.349, 3.825, 20.87], [1.463, 2.135, 15.238], [4.875, 10.825, 22.26], [1.324, 2.102, 17.238], [7.7, 9.101, 19.092], [6.02, 2.075, 22.682], [7.724, 7.603, 16.973], [1.098, 3.826, 20.872], [1.099, 10.828, 20.871], [7.462, 5.576, 21.155], [0.14, 3.757, 17.04], [2.211, 2.077, 21.159], [8.899, 7.329, 18.581], [10.286, 2.067, 18.806], [7.461, 9.076, 21.156], [3.772, 10.701, 18.606], [2.685, 3.981, 16.912], [7.699, 1.978, 18.982], [3.627, 10.827, 20.675], [4.875, 7.325, 22.259], [6.348, 7.325, 20.868], [3.627, 7.328, 20.675], [5.281, 3.191, 17.594], [7.956, 7.375, 13.611], [0.77, 9.076, 22.683], [7.819, 5.539, 19.007], [2.74, 2.083, 18.935], [9.153, 3.847, 18.474], [5.023, 7.771, 16.857], [10.252, 8.247, 15.802], [0.77, 2.075, 22.683], [4.979, 9.04, 19.024], [6.02, 5.574, 22.681], [2.61, 10.797, 16.991], [2.22, 7.34, 17.055], [8.471, 8.012, 15.352], [1.784, 9.371, 14.958], [9.554, 5.379, 13.076], [5.306, 10.914, 17.294], [3.638, 2.852, 9.428], [1.731, 8.026, 9.777], [2.69, 3.621, 15.016], [9.483, 1.529, 14.935], [6.419, 5.526, 16.804], [9.086, 8.664, 11.894], [1.069, 5.517, 14.944], [4.872, 5.7, 18.6], [10.22, 8.937, 18.482], [3.225, 0.721, 14.528]]}, "run_times": ["melt and quench of 2 cells with the learned potential PET-MAD, 64 runs (158 atoms): 2,682 to 5,552 s each on 4 vCPUs (AMD EPYC, Intel Xeon).", "r²SCAN relaxation, 128 runs (158 atoms): 75 to 1,528 s each on 16 vCPUs (AMD EPYC, Intel Xeon).", "HSE06 single point, 4 runs (158 atoms): 374 to 922 s each on 16 vCPUs (AMD EPYC, Intel Xeon)."]}